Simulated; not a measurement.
{"title": "A matched pair for the selective deposition of Ru: Ru(EtCp)₂, with SiH₃(nBu) as the inhibitor, on TiN(100) and on Si₃N₄", "precursor": "Ru(EtCp)₂ [bis(ethylcyclopentadienyl)ruthenium]", "inhibitor": "SiH₃(nBu) [butylsilane]", "series": ["Selective deposition: Ru(EtCp)₂ [bis(ethylcyclopentadienyl)ruthenium], after each inhibitor, on two surfaces. The first is bare TiN(100), and the second is amorphous Si₃N₄ with 4.3 NH₂ and 4.3 NH per nm²"], "method": "Plane-wave PAW DFT, on periodic slabs. Learned potentials quenched any glass and proposed the poses and paths, and r²SCAN+rVV10 refined the lowest, so it gives the structures, bond lengths and charges. The other functionals' energies are single points on those structures, with hybrids only where the slab has a gap. A lower pose or path may exist, and only a few sorts of first reaction were searched. On a layer those were up to three sorts at what is left of the surface, and one attack on the inhibitor.", "known_errors": "Such calculations failed our test of whether they predict a measured selectivity. A kinetic rule, which we fixed beforehand, turned their energies into a call of growth on one surface, on the other, or with no selectivity. It was right for 22 of 50 published cases (44%), where always saying “no selectivity” is right for 25. Of the 25 selective cases it got 6 and had 3 backwards, and it called 9 of the other 25 selective. Where all the functionals agreed it was right for 19 of 38. On 24 further cases it got 11, as does that same guess. This tests the slabs, the energies and that rule together, and says nothing of any one energy's accuracy. The simpler comparisons of rates that are given here weren't tested themselves, and neither they nor the methods' agreement should be read as a forecast of whether or where a film grows. Each surface is one small, ideal patch, which is taken to stay as it is. A rate is that of the most reactive site that was found, however scarce, so a face with few such sites can seem as reactive as one with many. Steps, grain boundaries, dirt, later reactions, the precursor's decomposition in the gas and the growth of nuclei are left out, so a ratio of first steps' rates isn't a film's selectivity. This method's transition states missed our check against measurements: r²SCAN+rVV10 put 18 of 19, mostly of small molecules on silicon and metals, lower against the gas than experiments do, and was off by 0.38 eV on average (76% of their mean size, or 3.7 decades in a rate at 250 °C), and rev-vdW-DF2 by 0.30 eV (59%). A second check judged r²SCAN+rVV10's mean errors by pass marks that we fixed beforehand. Its measurements are mostly of small molecules, and its desorptions mostly of weakly bound ones, near 200 K. The 55 free-energy barriers to desorption from metals were 22% off, mostly too high, which passes, but is no better than guessing one value for all (rev-vdW-DF2 was 30% off, mostly too low, and misses). Without Au and Ag r²SCAN+rVV10's error is 32%, which would miss. The 31 on bare oxides and graphite were 18% off, which passes (rev-vdW-DF2 was 29% off, and misses). The 20 prefactors of desorption were 1.5 decades off, mostly too high, which only just passes, but is no better than guessing one value for all. The 16 free-energy barriers to a first reaction on metals were 26% off, mostly too low, which misses (rev-vdW-DF2 was 26% off, mostly too low, and misses). The 14 free-energy barriers to a layer's decomposition on metals were 51% off, mostly too high, which misses, and is no better than guessing one value for all (rev-vdW-DF2 was 50% off, and misses). The worst was four times too high, in a perfect layer that left its fragments no free site, and 3 more layers gave no value. The 10 chances that a precursor reacts at a collision were 4.2 decades off, too high in 8, which misses, and is no better than guessing one value for all (rev-vdW-DF2 was 4.0 decades off, too high in 8, and misses). About half of those references are our estimates from the dose that saturates a face, whereas the calculation is for its best site. The 12 chances that H₂ or CH₄ reacts at a collision with a metal were 1.6 decades off, too high in 12, which passes (rev-vdW-DF2 was 1.0 decades off, too high in 10, and passes). The 43 full layers' densities were 27% off, which misses. On metals the outcome was right for 42 of 43 molecules that react on heating, and 18 of 27 that leave whole, which misses. Another 5 of its slowest cases hadn't ended. No rate was checked for a precursor of Mo, Ru or Hf, on a native oxide, or for any precursor on a layer. The Si₃N₄ slab isn't in its lowest form. The values here count from the slab as it was prepared, unless they say otherwise.", "definitions": "Energies are electronic ones, in eV, with no zero-point term. A binding energy, a top and a reaction energy count from the surface and the molecule apart, and are negative where they lie lower. A reaction's top is its highest saddle, or what stands in for one, and its products may lie higher still. Its barrier is that top above the whole molecule's bound state, as it's given. No barrier was searched between that state and the gas or a path's start, so the desorption barrier is taken as the binding's size. A reaction's values are those of the site where its path was followed, and its product may lie lower at another. A table of the fastest reaction's rates takes each method's own fastest at each temperature. But on a layer each reaction's way in from the gas was followed too, and gives the top where it's the harder step. A star marks what is bound to the surface, and ·H a molecule or ligand that has taken up a hydrogen.", "rates": {"about": "Rates are by transition-state theory, from each named method's energies on r²SCAN+rVV10's structures, with a value for each temperature. The spread is the range of the methods' logarithms. rev-vdW-DF2 and optB88-vdW are close kin, so their agreement shows little. Gases are ideal, with their translation, rigid rotation, symmetry number and spin. Calculated vibrations are r²SCAN+rVV10's harmonic ones, of the whole molecule and of the surface's light atoms that it engages. A small imaginary one counts as real, and any under 50 cm⁻¹ is raised to that. Estimated vibrations come from a rule of ours, which turns a gas's rigid motions into soft vibrations and is fitted to calculated ones, so their prefactors are only typical ones. On 919 calculated states, most of them outside that fit, it misses the free energy's thermal part by 12% on average (about 13-fold in a rate at 280 °C), and by far more with bulky ligands, so it's shifted to match a like calculated state where there is one. For a bulky precursor that is bonded or reacting on an insulator's layer, that shift instead comes from fits of ours to how tightly its structure is held, made on about 4,000 calculated states. With each face left out in turn, they miss those states' thermal part by 5% on average (about threefold in a rate at 250 °C). They're less sure in the most crowded states, and at a top that is no saddle. On a conductor's layer the same fits are used, and are less sure, since they were made on insulators. They're corrected there by half of their mean miss on the clean face, for that precursor or else for others. Every site is taken to cover 0.2 nm², to match the calculated one, to ignore its neighbours and to trap each molecule that strikes it while it's empty. Desorption follows from that by detailed balance. “At once” marks a constant over kT/h, about 10¹³ s⁻¹, where this theory fails and no spread is given. A reaction's rate is how fast an unreacted site is converted for good, if that were its only reaction. A product can fall back until its by-product leaves, or until a further step uses it up, which is assumed to take a second. Only the time that a site spends unreacted is counted, so a rate can exceed that step's. An H atom that splits off an arriving molecule on a metal is assumed not to return. The rate includes the wait for a molecule, so it can't exceed the collisions, and methods that all reach that limit may still differ on the barrier. Tunnelling, other conformers and a weakly bound molecule's free gliding are left out, so the spread isn't the whole error. These are single steps on an ideal face, and not rates of growth.", "celsius": [150, 250, 350], "pressures_Pa": {"precursor": 10, "inhibitor": 100}}, "surfaces": {"TiN(100)": {"is": "bare TiN(100)", "work_function_eV": {"r²SCAN+rVV10": 2.79}}, "Si₃N₄": {"is": "amorphous Si₃N₄ with 4.3 NH₂ and 4.3 NH per nm²", "note": "This is one patch of 1.2 nm² of one glass, whose sites differ from each other and from other patches'. Its top has tetrahedra that share an edge, which may be unusually reactive.", "slab's_band_edges_from_the_vacuum_eV": {"r²SCAN+rVV10": {"highest_filled": -4.53, "lowest_empty": -0.76}, "HSE06-D3(BJ)": {"highest_filled": -5.15, "lowest_empty": -0.75}}}}, "precursor_on_the_clean_surfaces": {"TiN(100)": {"cell": "1.16 nm², 104 atoms before the gas, 3×3 k-points and 510 eV", "doubts": ["Some of these results are doubtful; see the notes after them."], "whole_molecule": {"held_by": "no bond or hydrogen bond, going by distances", "shortest_distances_Å": {"its C to the face's Ti": 2.78}, "bader_charge_of_the_bound_molecule_e": -0.08, "binding_energy_eV": {"r²SCAN+rVV10": -1.09, "rev-vdW-DF2": -0.86, "optB88-vdW": -1.1, "spread": "0.24 eV (22%)"}, "vibrations": "calculated", "desorption": {"log10_prefactor_per_second_at_250_C": 17.9, "log10_rate_constant_per_second": {"r²SCAN+rVV10": [5.9, 8.2, 9.8], "rev-vdW-DF2": [8.6, 10.4, 11.6], "optB88-vdW": [5.8, 8.2, 9.7], "spread": [2.8, 2.2, 1.9]}}}, "fastest_reaction_by_r²SCAN+rVV10_at_250_C": {"equation": "Ru(EtCp)₂ → C₁₄H₁₇Ru* + H*, by C–H scission, on the face's metal atoms", "doubts": ["Some of these results are doubtful; see the notes after them."], "sort": "scission of one of its C–H bonds on the face's metal atoms", "lengths_at_its_top_Å": {"C–H, parting": 2.07}, "bader_charge_of_the_gas's_atoms_at_its_end_e": -1.14, "reaction_energy_eV": {"r²SCAN+rVV10": -0.68, "rev-vdW-DF2": -0.2, "optB88-vdW": -0.58, "spread": "0.48 eV (71%)"}, "vibrations": "calculated", "log10_prefactor_per_second_at_250_C": 13.2, "notes_on_the_results": {"doubts": ["By r²SCAN+rVV10 at 250 °C its H could return within a second, so its rate holds only if that H is carried off.", "On its path the molecule comes near its periodic image, so the values include that contact.", "Its reaction energy is that of a lower form of the product, to which no way was calculated."]}}, "other_reactions": [{"equation": "Ru(EtCp)₂ → C₁₄H₁₇Ru* + H*, by C–H scission, with the H going to the face's N", "doubts": ["Some of these results are doubtful; see the notes after them."], "r²SCAN+rVV10": {"reaction_energy_eV": -0.38}, "notes_on_the_results": {"doubts": ["At 250 °C its product mostly falls back.", "On its path the molecule comes near its periodic image, so the values include that contact."]}}, {"equation": "Ru(EtCp)₂ → Ru(EtCp)* + EtCp*", "r²SCAN+rVV10": {"reaction_energy_eV": -1.98}}], "notes_on_the_results": {"doubts": ["The program warned of the electronic state or energy of the bound molecule (density in vacuum)."]}}, "Si₃N₄": {"cell": "1.16 nm², 105 atoms before the gas, 1×1 k-points and 510 eV", "doubts": ["Some of these results are doubtful; see the notes after them."], "whole_molecule": {"held_by": "no bond or hydrogen bond, going by distances", "shortest_distances_Å": {"its H to the face's Si": 2.65}, "bader_charge_of_the_bound_molecule_e": -0.01, "binding_energy_eV": {"r²SCAN+rVV10": -0.91, "rev-vdW-DF2": -0.8, "optB88-vdW": -1.08, "HSE06-D3(BJ)": -1.05, "ωB97M-V": -1.04, "spread": "0.28 eV (31%)"}, "vibrations": "calculated", "desorption": {"log10_prefactor_per_second_at_250_C": 17.6, "log10_rate_constant_per_second": {"r²SCAN+rVV10": [8.0, 9.8, 11.0], "rev-vdW-DF2": [9.3, 10.9, 12.0], "optB88-vdW": [6.0, 8.2, 9.7], "HSE06-D3(BJ)": [6.3, 8.5, 9.9], "ωB97M-V": [6.5, 8.6, 10.0], "spread": [3.3, 2.7, 2.3]}}}, "fastest_reaction_by_r²SCAN+rVV10_at_250_C": {"equation": "N–H* + Ru(EtCp)₂ → N–Ru(EtCp)* + EtCpH", "doubts": ["Some of these results are doubtful; see the notes after them."], "sort": "exchange of its EtCp with the face's N–H", "lengths_at_its_top_Å": {"N–H, parting": 1.43, "H–C, forming": 1.29, "Ru–N, forming": 2.11}, "reaction_energy_with_the_by_product_in_the_gas_eV": {"r²SCAN+rVV10": 1.74, "rev-vdW-DF2": 1.67, "optB88-vdW": 1.47, "HSE06-D3(BJ)": 1.69, "ωB97M-V": 1.82, "spread": "0.35 eV (20%)"}, "desorption_barrier_of_the_by_product_eV": {"r²SCAN+rVV10": 0.66, "rev-vdW-DF2": 0.56, "optB88-vdW": 0.74, "HSE06-D3(BJ)": 0.54, "ωB97M-V": 0.48, "spread": "0.26 eV (39%)"}, "vibrations": "calculated", "log10_prefactor_per_second_at_250_C": 12.3, "notes_on_the_results": {"doubts": ["A stretch of its way has no located saddle, and a higher one may lie there.", "A path with a saddle 0.18 eV lower was passed over, for its poorer product or its other stages."]}}, "notes_on_the_results": {"doubts": ["The bound molecule comes within 2.7 Å of its periodic image, so its energy includes that contact."]}}}, "inhibitor_on_the_clean_surfaces": {"TiN(100)": {"cell": "1.16 nm², 104 atoms before the gas, 3×3 k-points and 510 eV", "whole_molecule": {"held_by": "1 bond between its Si and the face's N and 2 bonds between its H and the face's Ti", "shortest_distances_Å": {"its Si to the face's N": 1.76, "its H to the face's Ti": 1.92}, "its_most_stretched_bond": "Si–H, by 12%", "bader_charge_of_the_bound_molecule_e": 0.1, "binding_energy_eV": {"r²SCAN+rVV10": -1.26, "rev-vdW-DF2": -0.92, "optB88-vdW": -1.0, "spread": "0.34 eV (27%)"}, "vibrations": "calculated", "desorption": {"log10_prefactor_per_second_at_250_C": 19.5, "log10_rate_constant_per_second": {"r²SCAN+rVV10": [5.2, 7.9, 9.8], "rev-vdW-DF2": [9.2, 11.2, 12.5], "optB88-vdW": [8.2, 10.4, 11.8], "spread": [4.0, 3.3, 2.7]}}}, "fastest_reaction_by_r²SCAN+rVV10_at_250_C": {"equation": "SiH₃(nBu) → SiH₂(nBu)* + H*", "doubts": ["Some of these results are doubtful; see the notes after them."], "sort": "scission of its Si–H bond", "lengths_at_its_top_Å": {"Si–H, parting": 3.08}, "bader_charge_of_the_gas's_atoms_at_its_end_e": -1.0, "reaction_energy_eV": {"r²SCAN+rVV10": -0.65, "rev-vdW-DF2": -0.31, "optB88-vdW": -0.51, "spread": "0.34 eV (52%)"}, "vibrations": "calculated", "log10_prefactor_per_second_at_250_C": 14.5, "notes_on_the_results": {"doubts": ["By r²SCAN+rVV10 at 250 °C its H could return within a second, so its rate holds only if that H is carried off."]}}, "other_reactions": [{"equation": "SiH₃(nBu) → C₄H₁₁Si* + H*, by C–H scission, with the H going to the face's N", "doubts": ["Some of these results are doubtful; see the notes after them."], "r²SCAN+rVV10": {"reaction_energy_eV": -0.25}, "notes_on_the_results": {"doubts": ["At 250 °C its product mostly falls back.", "Its reaction energy is that of a lower form of the product, to which no way was calculated."]}}]}, "Si₃N₄": {"cell": "1.16 nm², 105 atoms before the gas, 1×1 k-points and 510 eV", "whole_molecule": {"held_by": "no bond or hydrogen bond, going by distances", "shortest_distances_Å": {"its Si to the face's N": 3.16}, "bader_charge_of_the_bound_molecule_e": -0.03, "binding_energy_eV": {"r²SCAN+rVV10": -0.66, "rev-vdW-DF2": -0.6, "optB88-vdW": -0.81, "HSE06-D3(BJ)": -0.81, "ωB97M-V": -0.77, "spread": "0.21 eV (32%)"}, "vibrations": "calculated", "desorption": {"log10_prefactor_per_second_at_250_C": 17.4, "log10_rate_constant_per_second": {"r²SCAN+rVV10": [10.8, 12.1, 12.9], "rev-vdW-DF2": [11.5, 12.6, "at once"], "optB88-vdW": [9.0, 10.6, 11.7], "HSE06-D3(BJ)": [9.0, 10.6, 11.7], "ωB97M-V": [9.5, 11.0, 12.0], "spread": [2.5, 2.0, null]}}}, "fastest_reaction_by_r²SCAN+rVV10_at_250_C": {"equation": "N–H* + SiH₃(nBu) → N–SiH₂(nBu)* + H₂", "sort": "exchange of its H with the face's N–H", "lengths_at_its_top_Å": {"N–H, parting": 1.21, "Si–H, parting": 1.87, "H–H, forming": 1.17, "Si–N, forming": 1.85}, "reaction_energy_with_the_by_product_in_the_gas_eV": {"r²SCAN+rVV10": -0.86, "rev-vdW-DF2": -0.82, "optB88-vdW": -1.02, "HSE06-D3(BJ)": -0.96, "ωB97M-V": -0.95, "spread": "0.20 eV (23%)"}, "desorption_barrier_of_the_by_product_eV": {"r²SCAN+rVV10": 0.07, "rev-vdW-DF2": 0.06, "optB88-vdW": 0.08, "HSE06-D3(BJ)": 0.08, "ωB97M-V": 0.08, "spread": "0.02 eV"}, "vibrations": "calculated", "log10_prefactor_per_second_at_250_C": 11.6}}}, "inhibitor_layers": {"TiN(100)": {"form": "a layer of SiC₄H₁₁ from SiH₃(nBu), held by Si–Ti bonds (SiH₃(nBu) → SiC₄H₁₁* + ½ H₂)", "doubts": ["Some of these results are doubtful; see the notes after them."], "molecules_in_the_cell": 10, "molecules_per_nm2": 5.6, "height_Å": 8.3, "bonds_to_the_face": {"Si–Ti": {"for_each_molecule": 2.0, "mean_Å": 2.83}}, "share_of_the_face_hidden_from_above": 1.0, "widest_opening_from_above_Å": 0.1, "widest_opening_with_one_missing_Å": 0.5, "energy_of_adding_the_first_eV": {"r²SCAN+rVV10": -0.76, "rev-vdW-DF2": -0.56, "optB88-vdW": -0.68, "spread": "0.20 eV (26%)"}, "notes_on_the_results": {"doubts": ["At 200 °C, with the inhibitor at 100 Pa and what it gives off at 0.1 Pa, this layer's free energy is up to 1.8 eV a cell above that of a layer of 4 molecules, by r²SCAN+rVV10 and a lone molecule's thermal terms. So it would fill only with more of the inhibitor, or less of that gas.", "The program warned of the cell with 6 molecules (density in vacuum).", "The program warned of the cell with 7 molecules (density in vacuum).", "The program warned of the cell with 8 molecules (density in vacuum).", "The program warned of the cell with 9 molecules (density in vacuum).", "The program warned of the cell with 10 molecules (density in vacuum).", "The program warned of the cell with 11 molecules (density in vacuum)."]}}, "Si₃N₄": {"no_layer": "No layer was built, since by r²SCAN+rVV10 the whole molecule leaves within a second even at 100 °C, and no reaction that was found would leave a lasting product within an hour at 1 kPa and up to 400 °C."}}, "precursor_on_a_full_layer": {"TiN(100)": {"cell": "1.78 nm², with 320 atoms in the slab and its layer, 2×2 k-points and a cutoff of 510 eV", "not_searched": ["The clean face's reaction Ru(EtCp)₂ → Ru(EtCp)* + EtCp* wasn't searched here.", "The clean face's reaction Ru(EtCp)₂ → C₁₄H₁₇Ru* + H*, by C–H scission, with the H going to the face's N wasn't searched here."], "whole_molecule": {"held_by": "no bond or hydrogen bond, going by distances", "shortest_distances_Å": {"its Ru to an inhibitor's H": 3.17}, "height_of_its_Ru_above_the_undisturbed_layer's_highest_heavy_atom_Å": 3.5, "bader_charge_of_the_bound_molecule_e": 0.01, "binding_energy_eV": {"r²SCAN+rVV10": -0.49, "rev-vdW-DF2": -0.42, "optB88-vdW": -0.63, "spread": "0.21 eV (43%)"}, "vibrations": "estimated", "desorption": {"log10_rate_constant_per_second": {"r²SCAN+rVV10": ["at once", "at once", "at once"], "rev-vdW-DF2": ["at once", "at once", "at once"], "optB88-vdW": [12.0, "at once", "at once"]}}}}}, "precursor_on_a_layer_with_one_molecule_missing": {"TiN(100)": {"cell": "1.78 nm², with 304 atoms in the slab and its layer, 2×2 k-points and a cutoff of 510 eV", "not_searched": ["The clean face's reaction Ru(EtCp)₂ → Ru(EtCp)* + EtCp* wasn't searched here.", "The clean face's reaction Ru(EtCp)₂ → C₁₄H₁₇Ru* + H*, by C–H scission, with the H going to the face's N wasn't searched here.", "The products of scission of one of its C–H bonds on the face's metal atoms didn't keep their bonds as DFT relaxed them."], "whole_molecule": {"held_by": "no bond or hydrogen bond, going by distances", "shortest_distances_Å": {"its H to an inhibitor's H": 2.23}, "height_of_its_Ru_above_the_undisturbed_layer's_highest_heavy_atom_Å": 2.5, "bader_charge_of_the_bound_molecule_e": 0.0, "binding_energy_eV": {"r²SCAN+rVV10": -0.63, "rev-vdW-DF2": -0.56, "optB88-vdW": -0.84, "spread": "0.28 eV (44%)"}, "vibrations": "estimated", "desorption": {"log10_rate_constant_per_second": {"r²SCAN+rVV10": [12.1, "at once", "at once"], "rev-vdW-DF2": [12.9, "at once", "at once"], "optB88-vdW": [9.6, 11.3, 12.4], "spread": [3.3, null, null]}}}}}, "comparison": {"about": "These are calculated steps on ideal slabs, and no forecast of whether or where a film grows, even where the methods agree. A rule that we built on such steps called 22 of 50 published cases of selective deposition rightly (44%), where always saying “no selectivity” gets 25. What follows comes from the same states as the rates above. The precursor's uptake is how often an empty site gains it for at least a second. Where the bound molecule stays that long, every collision is assumed to count, less any that a calculated saddle before that state turns back. Otherwise it's the collisions times the chance of its likeliest reaction that leaves its central atom there. It has a range where a product can fall back or carry that atom off, or where the whole molecule, if it ignored its neighbours, would fill most sites but leaves within a second, as the further step that uses that state up takes a second or no time. Where r²SCAN+rVV10 has a by-product leave within that second, its calculated exit is the further step, and gives no range. By our own criterion the inhibitor stays where a lone molecule takes the layer's form within 100 s at 100 Pa, and then can't return to the gas within a second. A form that loses an H to a metal, or an acidic one to a bare metallic nitride's N or a metal's adsorbed O (whose hop to the metal is assumed), stays instead unless it's over 0.2 eV uphill in free energy, with that H adsorbed or gone as H₂ at 0.1 Pa, and always where we lack the H's energy. The layer is then taken to be complete, unless heat removes one of its molecules, or takes one over the top of a scission on a metal (other than a β hydrogen's), within a second, which may only thin it, and the precursor then has no rate. Nor has it where a form that wouldn't last crosses such a top, or loses one of two fragments other than H, sooner than it returns to the gas. Otherwise, where no form stays the surface is taken to be clean, though a few molecules may still break there, and where only another form does, whose layer wasn't calculated, the precursor has no rate. A layer is full by our own cut-off on what a further molecule gains, and a missing molecule's site is as it was before the inhibitor came. Further bonds, cross-links and reactions of a molecule's leftover ligands are left out, and only a few sorts of loss were searched. A form that has given off a by-product is assumed not to return, though on a hydroxylated oxide it might, by taking a neighbouring OH's proton.", "the_inhibitor's_fate": {"TiN(100)": {"note": "These leave out its decomposition, which has no calculated rate.", "r²SCAN+rVV10": ["stays but may not fill its layer", "stays but may not fill its layer", "stays but may not fill its layer"], "rev-vdW-DF2": ["stays but may not fill its layer", "stays but may not fill its layer", "stays only if its by-product can't return"], "optB88-vdW": ["stays but may not fill its layer", "stays but may not fill its layer", "stays but may not fill its layer"]}, "Si₃N₄": {"r²SCAN+rVV10": ["reacts too slowly to stay", "reacts too slowly to stay", "reacts too slowly to stay"], "rev-vdW-DF2": ["reacts too slowly to stay", "reacts too slowly to stay", "reacts too slowly to stay"], "optB88-vdW": ["reacts too slowly to stay", "reacts too slowly to stay", "reacts too slowly to stay"], "HSE06-D3(BJ)": ["reacts too slowly to stay", "reacts too slowly to stay", "reacts too slowly to stay"], "ωB97M-V": ["reacts too slowly to stay", "reacts too slowly to stay", "reacts too slowly to stay"]}}, "log10_of_the_precursor's_uptake_on_TiN(100)_over_that_on_Si₃N₄": {"without the inhibitor": {"r²SCAN+rVV10": ["16.6 to 21.8", "13.5 to 17.7", "11.4 to 15.0"], "rev-vdW-DF2": ["14.8 to 18.7", "12.1 to 15.2", "10.2 to 12.9"], "optB88-vdW": ["14.2 to 17.1", "11.6 to 13.9", "9.8 to 11.8"], "spread": [4.7, 3.8, 3.2]}}, "at_250_C": {"the inhibitor": "By r²SCAN+rVV10, on TiN(100) the inhibitor stays but may not fill its layer, and on Si₃N₄ it reacts too slowly to stay. On TiN(100) the layer's form lasts only if the H that it loses is carried off. On TiN(100) the full layer's free energy is up to 2.2 eV a cell above that of 4 of its 10 molecules, with its by-product at 0.1 Pa, so it may not fill. On TiN(100) each of its molecules keeps a reactive group on its Si, whose further reactions are left out. On TiN(100) no rate is given for the layer's loss by heat or H₂.", "without the inhibitor": "By r²SCAN+rVV10, on TiN(100) the precursor is taken up by reacting (Ru(EtCp)₂ → C₁₄H₁₇Ru* + H*, by C–H scission, on the face's metal atoms), at about 10^-3 s⁻¹, or at about 10^1 s⁻¹ if the product of another path (Ru(EtCp)₂ → C₁₄H₁₇Ru* + H*, by C–H scission, with the H going to the face's N), which can fall back, is used up at once. On TiN(100) that holds only if the H that it loses doesn't return. On Si₃N₄ the precursor is taken up by reacting (N–H* + Ru(EtCp)₂ → N–Ru(EtCp)* + EtCpH), at under 10^-10 s⁻¹. On Si₃N₄ part of that reaction's way has no calculated top, so the rate may be too high. On Si₃N₄ that reaction may have an easier way than the one that is given, so the rate may be too low. Its calculated uptake is at least tenfold faster on TiN(100) by all 3 methods."}}, "run_times": {"about": "Measured hours of all the calculations that this pair draws on, most of which other records share. A card is a GPU.", "programs": ["dft", "dft", "PET-MAD-S 1.6.0", "simple-dftd3 1.7"], "r²SCAN+rVV10": {"core_hours": 1304.13, "card_hours": 0.33}, "rev-vdW-DF2": {"core_hours": 146.36}, "optB88-vdW": {"core_hours": 135.34}, "HSE06-D3(BJ)": {"core_hours": 11.38, "card_hours": 0.03}, "ωB97M-V": {"core_hours": 23.04, "card_hours": 0.05}, "searches, and other runs": {"core_hours": 592.49, "card_hours": 0.17}}}